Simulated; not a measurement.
{"formula": "SnS2", "space_group": "P-3m1", "property": "the gap in a hybrid made for molecules, with unscreened exchange at long range", "method": {"name": "a long-range corrected hybrid, starting from the crystal as relaxed in r²SCAN+rVV10", "program": "dft", "settings": {"hybrid": "LC-wPBE"}, "run_in": "LC-ωPBE", "as_run": ["The DFT code calculated the crystal as relaxed in r²SCAN+rVV10, with no atom moved, in LC-ωPBE, which has no exact exchange at short range and 100% at long range, on PBE."], "in_general": "CAM-B3LYP (Yanai et al., 2004) and LC-ωPBE (Vydrov and Scuseria, 2006) lack a crystal's screening. Spin–orbit coupling and zero-point motion are left out. Allowing for those, in our tests CAM-B3LYP's gaps were 1 to 3 eV too wide in semiconductors and main-group oxides, and LC-ωPBE's 4 to 5, reaching 5 and 7 with partly filled d shells. CAM-B3LYP was within about 1 eV in alkali halides and alkaline-earth fluorides. The DFT code gives the levels and the moments. Our own scripts find the band edges, taking levels between the k-mesh's points from a like hybrid of shorter range."}, "notes": ["The DFT code calculated the crystal as relaxed in r²SCAN+rVV10, with no atom moved, in LC-ωPBE, which has no exact exchange at short range and 100% at long range, on PBE."], "structure": {"cell": {"a": 3.661, "c": 5.965}, "sites": [["Sn", "1a", 0, 0, 0], ["S", "2d", "1/3", "2/3", 0.2455]], "relaxed_in": "r²SCAN+rVV10", "starting_structure": "a measured one from the Crystallography Open Database"}, "values": {"band_gap_by_LC-ωPBE_in_eV": 6.96}, "notes_on_the_results": {"notes": ["Band gap (LC-ωPBE): 6.96 eV, indirect, from a point near k = (0.14, 0, 0.25) to a point near k = (0, 0.47, 0.31). The least direct gap is 7.41 eV, at a point near k = (0, 0.46, 0.24). r²SCAN+rVV10's own gap is 1.73 eV, from a point near k = (0.09, 0.09, 0) to a point near k = (0, 0.47, 0.31), and its least direct gap is 2.20 eV. Here k is in the reciprocal axes of the conventional cell."]}, "run_times": {"this_calculation": ["LC-ωPBE single point (3 atoms, 196 k-points): 10 s on 16 vCPUs (Intel Xeon).", "The DFT code, double-range-separated hybrid single point with band energies, 2 runs (3 atoms, 196 k-points): 24 s (bands at 1 k-point) and 28 s (bands at 6 k-points) on 16 vCPUs.", "Together these used 17 vCPU-minutes."]}}